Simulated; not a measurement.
{"formula": "RbInTe2", "space_group": "I4/mcm", "property": "band gap", "method": {"name": "HSE06, without phonons or spin–orbit coupling, but for the values that name the coupling", "program": "dft", "known_error": "In our tests on 150 semiconductors to which it gave 1 to 4 eV, HSE06 missed the measured gap by 0.3 eV on average, and was up to about 1 eV too narrow in ionic ones."}, "notes": ["HSE06's band edges were sought on its k-mesh, at points where the ground state's bands lie at or near their edges, and where its own levels pointed to a narrower gap. So a place that symmetry doesn't fix is usually taken from those bands, and is only rough.", "The change that spin–orbit coupling makes to the gap is from HSE06 made self-consistent with it.", "In our tests on 16 gaps under 4 eV, HSE06 with the coupling was 0.2 eV narrower than measured on average, and it can be 1 eV narrower in an ionic crystal.", "Coordinates of k are in the reciprocal axes of the conventional cell."], "values": {"band_gap_eV": 1.84, "gap_type": "indirect", "valence_top_at": "near k = (0.2, 0.2, 0)", "conduction_bottom_at": "zone-boundary point k = (1, 0, 0)", "least_direct_gap_eV": 2.17, "least_direct_gap_at": "zone-boundary point k = (1, 0, 0)", "band_gap_with_spin_orbit_eV": 1.58, "least_direct_gap_with_spin_orbit_eV": 2.14}, "structure": {"cell": {"a": 8.817, "c": 7.39}, "sites": [["Rb", "4a", 0, 0, 0.25], ["In", "4b", 0, 0.5, 0.25], ["Te", "8h", 0.1717, 0.6717, 0]], "relaxed_in": "r²SCAN+rVV10", "starting_structure": "a calculated one from the Materials Project"}, "ground_state": {"method": "r²SCAN+rVV10", "program": "dft", "energy_above_hull_meV_per_atom": 0, "band_gap_eV": 1.41, "band_gap_with_spin_orbit_eV": 1.19, "magnetic_order": "none"}, "run_times": {"this_property": ["HSE06 single point with band energies, 2 runs (8 atoms): 13 s (3×3×3 k-mesh, bands at 2 k-points) and 19 s (45 k-points, bands at 6 k-points) on 16 vCPUs (AMD EPYC).", "HSE06+SOC single point with band energies (8 atoms, 3×3×3 k-mesh, bands at 2 k-points): 64 s on 16 vCPUs (AMD EPYC).", "Together these used 26 vCPU-minutes."]}}